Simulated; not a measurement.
{"formula": "Ba7SbS5", "space_group": "Cmcm", "property": "orbital make-up of the electronic states", "method": {"name": "r²SCAN+rVV10, with Löwdin's projections of the states", "program": "our DFT code", "known_error": "In our tests on 61 crystals, our DFT code and VASP agreed within 0.05 eV on a centre and 1 point on a share nine times in ten, but another choice of orbitals often changes a share by 10 to 60% of itself, and typically moves a centre by 0.1 eV, or by 0.3 for an early metal's d and 0.7 for a metal's p."}, "notes": ["Our DFT code projects the states on free atoms' orbitals, made orthogonal by Löwdin's method, and our own script averages over energy, so counts and shares are approximate.", "A shell's centre is the mean energy of the middle 80% of its filled states, over all its element's atoms, and its marks are the means around their 10% and 90% points. Its count includes its share of the bonds, so a formally empty shell has one too.", "Energies are from the Fermi level, and states are counted down to −17 eV. A shell may have gaps between its marks, so its centre is a mean and needn't be a level. Weight in a distant band can pull a mark far out, and the centre too.", "Densities of states are of both spins, and are converged to about 5%, except beside narrow peaks and in dips. Those at the Fermi level are averaged over about 0.1 eV, so beside a steep edge they take in its tail.", "The rest of the states lies in shells that aren't named, such as most elements' outer s, or in no orbital, as between the atoms. Most metals' empty p shells aren't projected on, so their neighbours' counts and shares take in part of that weight.", "The empty d shell of Ba is projected on for the shares, and not for the counts.", "The d shell of Ba is wide enough to take in part of the neighbours' states, so its weight at the Fermi level can be too high.", "These states are calculated without spin–orbit coupling, which would split Ba 5p and Sb 5p.", "The remaining notes are on the crystal's structure and ground state.", "r²SCAN+rVV10 can give a metal moments that are too large, or that the real one lacks, and can choose the wrong order."], "caution": "The crystal's structure or ground state is in some doubt; see the notes after the results.", "values": {"filled_shells": {"Ba 5p": {"electrons_per_atom": 6.0, "centre_eV": -14.25, "lower_mark_eV": -14.9, "upper_mark_eV": -13.4}, "Sb 5s": {"electrons_per_atom": 1.8, "centre_eV": -8.51, "lower_mark_eV": -8.8, "upper_mark_eV": -8.4}, "Sb 5p": {"electrons_per_atom": 4.9, "centre_eV": -1.73, "lower_mark_eV": -2.3, "upper_mark_eV": -1.1}, "S 3p": {"electrons_per_atom": 5.5, "centre_eV": -3.5, "lower_mark_eV": -4.1, "upper_mark_eV": -3.1}}, "states_at_the_fermi_level_per_eV_per_atom": 0.18, "mean_states_per_eV_per_atom_in_ranges_from_the_fermi_level": {"−1.5 to 0 eV": 0.099, "−0.3 to 0 eV": 0.24, "0 to 0.3 eV": 0.19, "0 to 1.5 eV": 0.47}, "shares_at_the_fermi_level_percent": {"Ba 5d": 80, "S 3p": 3, "Sb 5p": 2, "the rest": 15}, "states_at_the_fermi_level_per_eV_per_atom_of_its_element": {"Ba 5d": 0.28, "Sb 5s": 0.005, "Sb 5p": 0.048, "S 3p": 0.012}}, "structure": {"cell": {"a": 4.623, "b": 14.902, "c": 26.833}, "sites": [["Ba", "4c", 0, 0.4671, 0.25], ["Ba", "8f", 0, 0.0913, 0.608], ["Ba", "8f", 0, 0.1785, 0.1749], ["Ba", "8f", 0, 0.3644, 0.5346], ["Sb", "4c", 0, 0.7948, 0.25], ["S", "4a", 0, 0, 0], ["S", "8f", 0, 0.2724, 0.0719], ["S", "8f", 0, 0.4577, 0.64]], "relaxed_in": "r²SCAN+rVV10", "starting_structure": "a calculated one from the Alexandria database"}, "ground_state": {"method": "r²SCAN+rVV10", "program": "our DFT code", "energy_above_hull_meV_per_atom": 27, "magnetic_order": "ferromagnetic", "kind_of_order_is_decided_in_this_method": false}, "notes_on_the_results": {"notes": ["Within 1.5 eV of the Fermi level the density of states, per eV and atom and averaged over about 0.1 eV, is highest (0.76) at +1.10 eV. Unaveraged, it is under 0.002, as in a gap or a very light band, from about −0.77 to −0.42 eV.", "The remaining notes are on the crystal's structure and ground state.", "The magnetic order is undecided, since a rougher run with opposed spins, which are slight within the atomic spheres, ended near or below parallel spins and wasn't followed up.", "The ground state's bands, in r²SCAN+rVV10, touch or overlap only slightly, and that functional can close a real gap."]}, "run_times": {"this_property": ["Our DFT code, r²SCAN+rVV10 single point with density of states, 2 runs (26 atoms, 192 k-points, 675-point k-mesh for the density of states, spin-polarised): 6.7 to 12 min each on 16 vCPUs.", "Of these, the runs added for the analysis of the shells (methods run: r²SCAN+rVV10) used 3.2 vCPU-hours.", "Of these, the runs added for the analysis of the Fermi level (methods run: r²SCAN+rVV10) used 1.8 vCPU-hours.", "A calculation may also rest on runs that weren't added for it."]}}